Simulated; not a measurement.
{"material": "amorphous Zr₅₃Ba₄₇ oxynitride with 30% N", "family": "amorphous high-κ oxides", "design": {"base": "Zr", "second": "Ba", "second_percent": 47, "third": null, "third_percent": 0, "fourth": null, "fourth_percent": 0, "nitrogen": 30}, "nominal_atomic_percent": {"Ba": 20.17, "N": 17.13, "O": 39.96, "Zr": 22.74}, "method": "One cell of this glass, which learned potentials quenched from the melt and DFT then relaxed. One cell's values scatter about the glass's. Springs kept the hot anions from pairing. So fast a quench leaves more disorder than a real glass has, and the composition may really crystallise or unmix. VASP then calculated the cells in r²SCAN+rVV10 at one k-point, without spin. A cell counts as relaxed if no force is over 0.15 eV/Å. A learned potential proposes how the ions follow a strain or a field, and directions in which it slides are pinned. That can leave one cell's modulus a fifth too high. The moduli are Voigt's averages, an upper bound. Neighbours are counted within 1.32 times the cation's usual distance to its three nearest anions, and their means are over the cations. The mean bond length averages each kind of bond's median. The formation energy is from the elements' crystals and molecules, whose runs had their own cutoff and k-meshes, with no correction. The electrons' responses are plain r²SCAN's. The spectrum is of independent electrons on a finer mesh, with the empty bands raised by HSE06's shift. Tauc's line is fitted where α is 30,000 to 200,000 per cm, and no gap is given where it ends well below the cells' lowest transitions. The index is at 633 nm, from ε∞ in a finite field, with that spectrum's dispersion.", "check_against_measurements": {"summary": "Against measurements on dense films and bulk glasses of oxides and oxynitrides, this method's mean error, and its root-mean-square error in a change, were: density 1% low and 5% (45 cases); Young's modulus 18% low and 21% (29 cases); index 1% high and 3% (34 cases); dielectric constant κ 3% low and 37% (76 cases); Tauc gap 13% low and 23% (31 cases, and 1 with no value). Over amorphous materials of all sorts, they were 1% high and 2% for 50 bond lengths, and 1% high and 13% for 53 coordination numbers. No formation energy or thermal conductivity was compared.", "properties": {"density": {"bar": "met", "least_change_taken_as_resolved": "12%"}, "Young's modulus": {"bar": "missed, with an error in a change of 21% (23% among films), against a bar of 11% and 64% for predicting no change", "least_change_taken_as_resolved": "26%"}, "refractive index": {"bar": "missed, with an error in a change of 4.1% among films, against a bar of 3.5% and 19% for predicting no change", "least_change_taken_as_resolved": "7%"}, "dielectric constant κ": {"bar": "missed, with an error in a change of 37% (45% among films), against a bar of 15% and 90% for predicting no change", "least_change_taken_as_resolved": "57%"}, "Tauc gap": {"bar": "missed, with an error in a change of 23%, against a bar of 9% and 39% for predicting no change", "least_change_taken_as_resolved": "26%"}, "mean bond length": {"bar": "missed, with an error in a change of 2.7% among films, against a bar of 2% and 22% for predicting no change", "least_change_taken_as_resolved": "4%"}, "mean coordination number": {"bar": "missed, with an error in a change of 13% (15% among films), against a bar of 10% and 69% for predicting no change", "least_change_taken_as_resolved": "17%"}}}, "known_limit": "In the comparison with measurements, five of nine films with much La or Zr had a calculated κ of 1.6 to 1.8 times the measured one, though two of LaLuO₃ had a third too little. So a rise in κ that comes from adding either may not be real.", "atoms_in_the_cell": {"Ba": 20, "N": 18, "O": 41, "Zr": 24}, "density_g_per_cm3": 5.456, "youngs_modulus_gpa": 70.156, "mean_coordination": 5.841, "mean_bond_length_angstrom": 2.471, "formation_energy_ev_per_atom": -2.786, "bulk_modulus_gpa": 72.022, "shear_modulus_gpa": 26.224, "failures": [], "structure_from_the_learned_potential": {"cubic_cell_side_angstrom": 12.155, "positions_angstrom": {"Ba": [[9.315, 10.211, 3.693], [6.687, 10.426, 10.173], [5.113, 8.981, 1.6], [10.731, 3.49, 0.99], [3.05, 7.068, 4.703], [7.449, 7.243, 8.28], [2.242, 8.755, 10.612], [2.74, 2.847, 6.2], [6.117, 2.852, 8.918], [11.763, 2.946, 4.725], [3.424, 5.58, 8.565], [10.194, 6.708, 4.484], [10.919, 8.348, 9.468], [3.647, 11.281, 3.782], [6.204, 0.295, 6.077], [7.552, 0.429, 2.031], [0.764, 9.952, 6.052], [1.807, 3.582, 11.047], [3.328, 5.442, 1.538], [9.036, 1.293, 10.642]], "N": [[5.091, 4.559, 10.831], [2.748, 0.747, 11.056], [6.288, 9.809, 7.099], [10.048, 6.303, 12.033], [0.607, 11.091, 1.13], [9.406, 2.951, 8.472], [7.213, 3.769, 2.239], [11.482, 1.357, 7.288], [11.632, 11.023, 10.587], [12.122, 1.475, 10.071], [6.191, 6.025, 0.923], [0.589, 1.709, 1.172], [5.056, 4.782, 3.951], [9.893, 5.966, 8.515], [4.039, 2.722, 1.388], [8.35, 0.06, 8.303], [6.611, 1.702, 0.033], [0.186, 8.54, 0.262]], "O": [[12.018, 7.47, 2.754], [3.853, 1.684, 4.026], [1.771, 3.778, 3.383], [4.011, 10.25, 9.148], [11.844, 10.414, 3.597], [5.353, 7.114, 6.384], [3.408, 9.308, 6.035], [6.278, 10.448, 4.077], [4.909, 7.595, 9.223], [10.045, 11.612, 1.372], [5.79, 7.549, 3.713], [9.259, 9.152, 12.013], [12.092, 7.6, 6.152], [11.177, 3.985, 10.593], [7.242, 4.822, 7.415], [4.917, 11.695, 1.351], [1.125, 4.019, 8.47], [6.533, 8.485, 11.801], [8.429, 8.722, 5.585], [4.14, 1.181, 7.682], [8.97, 11.793, 5.669], [6.827, 1.863, 4.114], [10.887, 10.458, 7.618], [2.035, 5.549, 6.369], [10.156, 4.448, 3.297], [8.661, 9.273, 8.93], [1.18, 7.11, 8.863], [11.143, 4.76, 6.335], [0.928, 5.272, 0.575], [4.76, 4.045, 6.939], [3.78, 7.352, 12.007], [9.933, 1.713, 3.021], [8.344, 3.701, 11.329], [1.658, 11.484, 8.274], [2.631, 9.056, 2.855], [5.256, 0.404, 10.194], [9.087, 2.821, 5.718], [7.808, 5.148, 4.766], [8.353, 7.304, 2.341], [7.66, 6.354, 10.66], [1.171, 0.779, 3.74]], "Zr": [[9.505, 5.142, 10.39], [6.579, 3.796, 0.159], [2.271, 2.162, 2.542], [4.672, 1.015, 0.04], [0.357, 6.044, 7.289], [5.485, 6.605, 11.155], [6.824, 5.897, 2.81], [3.504, 0.071, 9.196], [8.59, 3.264, 3.749], [11.81, 0.232, 2.422], [4.565, 9.007, 7.657], [8.269, 7.432, 0.264], [5.324, 2.931, 3.167], [0.781, 9.279, 2.248], [5.934, 5.196, 5.839], [0.852, 0.397, 11.67], [8.814, 10.45, 7.362], [10.959, 10.224, 0.104], [11.97, 11.966, 8.699], [6.482, 8.816, 5.197], [9.486, 1.279, 6.985], [11.59, 2.958, 8.791], [11.785, 6.718, 0.863], [9.229, 4.48, 7.176]]}}, "structure_relaxed_by_dft": {"cubic_cell_side_angstrom": 12.116, "positions_angstrom": {"Ba": [[9.277, 9.681, 3.233], [6.691, 10.478, 10.086], [5.082, 8.963, 1.556], [10.676, 3.536, 1.0], [3.085, 7.072, 4.686], [7.435, 7.251, 8.283], [2.293, 8.693, 10.559], [2.762, 2.816, 6.114], [6.158, 2.762, 8.891], [11.75, 2.918, 4.737], [3.511, 5.452, 8.55], [10.179, 6.619, 4.63], [10.993, 8.318, 9.302], [3.635, 11.231, 3.792], [6.189, 0.31, 6.021], [7.53, 0.305, 2.078], [0.713, 9.955, 5.942], [1.716, 3.649, 11.053], [3.283, 5.431, 1.58], [9.075, 1.211, 10.649]], "N": [[5.127, 4.523, 10.799], [2.72, 0.756, 11.03], [6.303, 9.787, 7.07], [9.985, 6.376, 11.909], [0.516, 11.085, 1.075], [9.364, 2.965, 8.503], [7.215, 3.787, 2.239], [11.449, 1.35, 7.236], [11.391, 11.037, 10.501], [12.05, 1.485, 10.024], [6.262, 6.085, 0.916], [0.57, 1.75, 1.154], [5.037, 4.761, 3.916], [9.819, 5.996, 8.463], [3.994, 2.734, 1.384], [8.315, 0.055, 8.274], [6.596, 1.707, 0.099], [0.202, 8.531, 0.215]], "O": [[11.682, 7.69, 2.77], [3.873, 1.648, 3.995], [1.779, 3.748, 3.399], [4.067, 10.228, 9.132], [11.714, 10.468, 3.52], [5.341, 7.089, 6.37], [3.405, 9.297, 6.016], [6.263, 10.416, 4.015], [4.852, 7.544, 9.2], [9.988, 11.72, 1.264], [5.743, 7.549, 3.691], [9.128, 9.193, 0.477], [12.116, 7.55, 6.207], [11.218, 4.061, 10.523], [7.211, 4.831, 7.421], [4.843, 11.663, 1.334], [1.17, 3.998, 8.425], [6.543, 8.478, 11.666], [8.428, 8.688, 5.538], [4.096, 1.148, 7.625], [8.927, 11.77, 5.648], [6.834, 1.842, 4.062], [10.868, 10.407, 7.535], [2.124, 5.499, 6.323], [10.145, 4.444, 3.333], [8.7, 9.271, 8.912], [1.275, 6.989, 8.878], [11.172, 4.665, 6.429], [0.822, 5.321, 0.723], [4.808, 3.935, 6.881], [3.78, 7.309, 12.0], [9.986, 1.722, 3.036], [8.422, 3.647, 11.359], [1.639, 11.353, 8.297], [2.583, 9.023, 2.843], [5.228, 0.481, 10.146], [9.012, 2.812, 5.72], [7.787, 5.124, 4.766], [8.376, 7.211, 2.416], [7.616, 6.273, 10.617], [1.157, 0.769, 3.723]], "Zr": [[9.481, 5.125, 10.318], [6.631, 3.785, 0.155], [2.248, 2.135, 2.523], [4.639, 1.044, 0.043], [0.479, 5.953, 7.295], [5.468, 6.572, 11.102], [6.804, 5.879, 2.832], [3.472, 0.067, 9.161], [8.571, 3.247, 3.749], [11.659, 0.284, 2.439], [4.561, 8.965, 7.628], [8.175, 7.373, 0.313], [5.32, 2.906, 3.114], [0.745, 9.328, 2.203], [5.921, 5.163, 5.823], [0.815, 0.44, 11.631], [8.784, 10.391, 7.258], [10.886, 10.214, 0.088], [11.905, 11.912, 8.636], [6.478, 8.808, 5.17], [9.432, 1.236, 6.939], [11.565, 2.959, 8.724], [11.634, 6.785, 0.912], [9.188, 4.459, 7.179]]}}, "run_times": ["melt and quench on the learned potential PET-MAD-S 1.6 (with VASP's single points, to correct its pressure), 6 runs (98 to 105 atoms): 7,634 to 9,557 s each on 4 vCPUs (AMD EPYC).", "r²SCAN+rVV10 relaxation in VASP, 6 runs (98 to 105 atoms): 688 to 1,620 s each on 16 vCPUs (AMD EPYC, Intel Xeon).", "r²SCAN response to a field in VASP, 4 runs (98 to 105 atoms): 1,868 to 4,744 s each on 16 vCPUs (AMD EPYC, Intel Xeon).", "r²SCAN+rVV10 force constants in VASP, 4 runs (98 to 105 atoms): 1,052 to 1,100 s each on 16 vCPUs (AMD EPYC, Intel Xeon).", "r²SCAN+rVV10 elastic constants in VASP, 6 runs (98 to 105 atoms): 1,124 to 1,829 s each on 16 vCPUs (AMD EPYC, Intel Xeon).", "HSE06 levels in VASP, 4 runs (98 to 105 atoms): 368 to 654 s each on 16 vCPUs (AMD EPYC, Intel Xeon).", "r²SCAN optical spectrum in VASP, 4 runs (98 to 105 atoms): 971 to 1,563 s each on 16 vCPUs (AMD EPYC, Intel Xeon)."]}